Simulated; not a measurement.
{"series": "on bare Pt(111): M(CO)₆ dissociates at its bond to CO", "what_changes": "the central atom M", "about": "These values are gathered from the members' own records, and the series may have further members that aren't given here. A pair of members is compared in the methods that have both. The methods disagree on it if two put it in opposite orders, each by more than any stated margin, and it's otherwise too close to tell if one is within that margin. Signs are counted likewise. A percentage is null where the mean size is within the margin. Agreement between methods doesn't show that they're right.", "quantities": [{"quantity": "the barrier from the lowest earlier minimum on the surface to the saddle, in eV", "methods_and_checks": ["Plane-wave PAW DFT on slabs in the DFT code, with no zero-point terms. A learned potential proposed the structures, r²SCAN+rVV10 converged them, and any other method is a single point on those. This sort of step missed our check against measurements. Against 10 barriers from the gas to the dissociation of H₂, CH₄ and NH₃ on elemental metals, derived from experiments, r²SCAN+rVV10 was off by 0.34 eV on average (55% of their mean size), and too low in 9. Of 24 differences over 0.3 eV between those cases, r²SCAN+rVV10 had the right sign in 24, and was off by 0.26 eV (35%) on average. Most of the references are for a rigid face, where ours relaxes. That of H₂ on Ru is on the way in from the gas, where ours is a later saddle. No precursor was checked. RPBE has no dispersion term, so can put a state that dispersion binds, as it does a large adsorbed molecule, far too high. The methods' agreement is therefore also counted without it."], "members": [{"member": "Mo", "note": "Its own record lists a doubt.", "r²SCAN+rVV10": 0.06, "rev-vdW-DF2": 0.09, "RPBE": 0.08}, {"member": "W", "note": "Its own record lists a doubt.", "r²SCAN+rVV10": 0.07, "rev-vdW-DF2": 0.1, "RPBE": 0.1}], "agreement": {"margin": 0.03, "all methods but RPBE": {"on_each_member's_sign": {"agree": 2, "disagree": 0}, "on_each_pair's_order": {"agree": 0, "disagree": 0, "too_close_to_tell": 1}}, "all methods": {"on_each_member's_sign": {"agree": 2, "disagree": 0}, "on_each_pair's_order": {"agree": 0, "disagree": 0, "too_close_to_tell": 1}}, "rev-vdW-DF2 against r²SCAN+rVV10": {"on_each_member's_sign": {"agree": 2, "disagree": 0}, "on_each_pair's_order": {"agree": 0, "disagree": 0, "too_close_to_tell": 1}, "mean_difference": 0.03, "mean_absolute_difference_as_percent_of_the_mean_size": 46.2, "mean_absolute_difference_in_changes_between_members_as_percent_of_their_mean_size": null}, "RPBE against r²SCAN+rVV10": {"on_each_member's_sign": {"agree": 2, "disagree": 0}, "on_each_pair's_order": {"agree": 0, "disagree": 0, "too_close_to_tell": 1}, "mean_difference": 0.025, "mean_absolute_difference_as_percent_of_the_mean_size": 38.5, "mean_absolute_difference_in_changes_between_members_as_percent_of_their_mean_size": null}}}, {"quantity": "the largest rise on the whole way from the reactants to the products, any desorption included, in eV", "methods_and_checks": ["Plane-wave PAW DFT on slabs in the DFT code, with no zero-point terms. A learned potential proposed the structures, r²SCAN+rVV10 converged them, and any other method is a single point on those. This sort of step missed our check against measurements. Against 10 barriers from the gas to the dissociation of H₂, CH₄ and NH₃ on elemental metals, derived from experiments, r²SCAN+rVV10 was off by 0.34 eV on average (55% of their mean size), and too low in 9. Of 24 differences over 0.3 eV between those cases, r²SCAN+rVV10 had the right sign in 24, and was off by 0.26 eV (35%) on average. Most of the references are for a rigid face, where ours relaxes. That of H₂ on Ru is on the way in from the gas, where ours is a later saddle. No precursor was checked. RPBE has no dispersion term, so can put a state that dispersion binds, as it does a large adsorbed molecule, far too high. The methods' agreement is therefore also counted without it."], "members": [{"member": "Mo", "note": "Its own record lists a doubt.", "r²SCAN+rVV10": 0.06, "rev-vdW-DF2": 0.09, "RPBE": 0.08}, {"member": "W", "note": "Its own record lists a doubt.", "r²SCAN+rVV10": 0.07, "rev-vdW-DF2": 0.1, "RPBE": 0.1}], "agreement": {"margin": 0.03, "all methods but RPBE": {"on_each_member's_sign": {"agree": 2, "disagree": 0}, "on_each_pair's_order": {"agree": 0, "disagree": 0, "too_close_to_tell": 1}}, "all methods": {"on_each_member's_sign": {"agree": 2, "disagree": 0}, "on_each_pair's_order": {"agree": 0, "disagree": 0, "too_close_to_tell": 1}}, "rev-vdW-DF2 against r²SCAN+rVV10": {"on_each_member's_sign": {"agree": 2, "disagree": 0}, "on_each_pair's_order": {"agree": 0, "disagree": 0, "too_close_to_tell": 1}, "mean_difference": 0.03, "mean_absolute_difference_as_percent_of_the_mean_size": 46.2, "mean_absolute_difference_in_changes_between_members_as_percent_of_their_mean_size": null}, "RPBE against r²SCAN+rVV10": {"on_each_member's_sign": {"agree": 2, "disagree": 0}, "on_each_pair's_order": {"agree": 0, "disagree": 0, "too_close_to_tell": 1}, "mean_difference": 0.025, "mean_absolute_difference_as_percent_of_the_mean_size": 38.5, "mean_absolute_difference_in_changes_between_members_as_percent_of_their_mean_size": null}}}, {"quantity": "the saddle's energy from the gas, in eV", "methods_and_checks": ["Plane-wave PAW DFT on slabs in the DFT code, with no zero-point terms. A learned potential proposed the structures, r²SCAN+rVV10 converged them, and any other method is a single point on those. This sort of step missed our check against measurements. Against 10 barriers from the gas to the dissociation of H₂, CH₄ and NH₃ on elemental metals, derived from experiments, r²SCAN+rVV10 was off by 0.34 eV on average (55% of their mean size), and too low in 9. Of 24 differences over 0.3 eV between those cases, r²SCAN+rVV10 had the right sign in 24, and was off by 0.26 eV (35%) on average. Most of the references are for a rigid face, where ours relaxes. That of H₂ on Ru is on the way in from the gas, where ours is a later saddle. No precursor was checked. RPBE has no dispersion term, so can put a state that dispersion binds, as it does a large adsorbed molecule, far too high. The methods' agreement is therefore also counted without it."], "members": [{"member": "Mo", "note": "Its own record lists a doubt.", "r²SCAN+rVV10": -2.89, "rev-vdW-DF2": -2.16, "RPBE": -0.13}, {"member": "W", "note": "Its own record lists a doubt.", "r²SCAN+rVV10": -2.72, "rev-vdW-DF2": -2.0, "RPBE": 0.04}], "agreement": {"margin": 0.03, "all methods but RPBE": {"on_each_member's_sign": {"agree": 2, "disagree": 0}, "on_each_pair's_order": {"agree": 1, "disagree": 0}}, "all methods": {"on_each_member's_sign": {"agree": 1, "disagree": 1}, "on_each_pair's_order": {"agree": 1, "disagree": 0}}, "rev-vdW-DF2 against r²SCAN+rVV10": {"on_each_member's_sign": {"agree": 2, "disagree": 0}, "on_each_pair's_order": {"agree": 1, "disagree": 0}, "mean_difference": 0.725, "mean_absolute_difference_as_percent_of_the_mean_size": 25.8, "mean_absolute_difference_in_changes_between_members_as_percent_of_their_mean_size": 5.9}, "RPBE against r²SCAN+rVV10": {"on_each_member's_sign": {"agree": 1, "disagree": 1}, "on_each_pair's_order": {"agree": 1, "disagree": 0}, "mean_difference": 2.76, "mean_absolute_difference_as_percent_of_the_mean_size": 98.4, "mean_absolute_difference_in_changes_between_members_as_percent_of_their_mean_size": 0.0}}}, {"quantity": "the adsorption energy, in eV", "methods_and_checks": ["Plane-wave PAW DFT on slabs in the DFT code, with no zero-point terms. A learned potential proposed the structures, r²SCAN+rVV10 converged them, and any other method is a single point on those. This sort of step missed our check against measurements. Against 10 barriers from the gas to the dissociation of H₂, CH₄ and NH₃ on elemental metals, derived from experiments, r²SCAN+rVV10 was off by 0.34 eV on average (55% of their mean size), and too low in 9. Of 24 differences over 0.3 eV between those cases, r²SCAN+rVV10 had the right sign in 24, and was off by 0.26 eV (35%) on average. Most of the references are for a rigid face, where ours relaxes. That of H₂ on Ru is on the way in from the gas, where ours is a later saddle. No precursor was checked. RPBE has no dispersion term, so can put a state that dispersion binds, as it does a large adsorbed molecule, far too high. The methods' agreement is therefore also counted without it."], "members": [{"member": "Mo", "note": "Its own record lists a doubt.", "r²SCAN+rVV10": -2.95, "rev-vdW-DF2": -2.25, "RPBE": -0.21}, {"member": "W", "note": "Its own record lists a doubt.", "r²SCAN+rVV10": -2.79, "rev-vdW-DF2": -2.11, "RPBE": -0.06}], "agreement": {"margin": 0.03, "all methods but RPBE": {"on_each_member's_sign": {"agree": 2, "disagree": 0}, "on_each_pair's_order": {"agree": 1, "disagree": 0}}, "all methods": {"on_each_member's_sign": {"agree": 2, "disagree": 0}, "on_each_pair's_order": {"agree": 1, "disagree": 0}}, "rev-vdW-DF2 against r²SCAN+rVV10": {"on_each_member's_sign": {"agree": 2, "disagree": 0}, "on_each_pair's_order": {"agree": 1, "disagree": 0}, "mean_difference": 0.69, "mean_absolute_difference_as_percent_of_the_mean_size": 24.0, "mean_absolute_difference_in_changes_between_members_as_percent_of_their_mean_size": 12.5}, "RPBE against r²SCAN+rVV10": {"on_each_member's_sign": {"agree": 2, "disagree": 0}, "on_each_pair's_order": {"agree": 1, "disagree": 0}, "mean_difference": 2.74, "mean_absolute_difference_as_percent_of_the_mean_size": 95.3, "mean_absolute_difference_in_changes_between_members_as_percent_of_their_mean_size": 6.3}}}, {"quantity": "the reaction energy, in eV", "methods_and_checks": ["Plane-wave PAW DFT on slabs in the DFT code, with no zero-point terms. A learned potential proposed the structures, r²SCAN+rVV10 converged them, and any other method is a single point on those. This sort of step missed our check against measurements. Against 10 barriers from the gas to the dissociation of H₂, CH₄ and NH₃ on elemental metals, derived from experiments, r²SCAN+rVV10 was off by 0.34 eV on average (55% of their mean size), and too low in 9. Of 24 differences over 0.3 eV between those cases, r²SCAN+rVV10 had the right sign in 24, and was off by 0.26 eV (35%) on average. Most of the references are for a rigid face, where ours relaxes. That of H₂ on Ru is on the way in from the gas, where ours is a later saddle. No precursor was checked. RPBE has no dispersion term, so can put a state that dispersion binds, as it does a large adsorbed molecule, far too high. The methods' agreement is therefore also counted without it."], "members": [{"member": "Mo", "note": "Its own record lists a doubt.", "r²SCAN+rVV10": -4.06, "rev-vdW-DF2": -3.34, "RPBE": -1.11}, {"member": "W", "note": "Its own record lists a doubt.", "r²SCAN+rVV10": -4.03, "rev-vdW-DF2": -3.3, "RPBE": -1.04}], "agreement": {"margin": 0.03, "all methods but RPBE": {"on_each_member's_sign": {"agree": 2, "disagree": 0}, "on_each_pair's_order": {"agree": 0, "disagree": 0, "too_close_to_tell": 1}}, "all methods": {"on_each_member's_sign": {"agree": 2, "disagree": 0}, "on_each_pair's_order": {"agree": 0, "disagree": 0, "too_close_to_tell": 1}}, "rev-vdW-DF2 against r²SCAN+rVV10": {"on_each_member's_sign": {"agree": 2, "disagree": 0}, "on_each_pair's_order": {"agree": 0, "disagree": 0, "too_close_to_tell": 1}, "mean_difference": 0.725, "mean_absolute_difference_as_percent_of_the_mean_size": 17.9, "mean_absolute_difference_in_changes_between_members_as_percent_of_their_mean_size": null}, "RPBE against r²SCAN+rVV10": {"on_each_member's_sign": {"agree": 2, "disagree": 0}, "on_each_pair's_order": {"agree": 0, "disagree": 0, "too_close_to_tell": 1}, "mean_difference": 2.97, "mean_absolute_difference_as_percent_of_the_mean_size": 73.4, "mean_absolute_difference_in_changes_between_members_as_percent_of_their_mean_size": null}}}]}